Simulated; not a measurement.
{"fragment": "CN", "formula": "CN", "face": "Cu(111)", "about": "Part of a network of reactions for the thermal atomic layer deposition of Cu on itself. The slab was cut from the crystal at rev-vdW-DF2's lattice (a = 3.608 Å), and is 6.2 Å thick, with its lowest 50% of atoms held. In rev-vdW-DF2's tests of this slab with Cl, CO and an adatom, a finer k-mesh than the energies' moved an energy of adsorption by up to 0.02 eV (1.4%), a wider cell (where the site was the same) by 0.03 eV (2.2%), and more held layers by 0.04 eV (3.0%), where the percentages are of those energies' mean size.", "method": "Plane-wave PAW DFT. rev-vdW-DF2 made the structures and vibrations, from starts that learned potentials proposed, and r²SCAN+rVV10, optB88-vdW and RPBE are single points on those structures. optB88-vdW is close kin to rev-vdW-DF2, so their agreement shows little, and RPBE has no dispersion, so it binds large fragments too weakly. A star marks what is adsorbed. Each fragment is alone in its cell on a clean face, where a film that grows is crowded and rough. Energies are electronic, with no zero-point energy unless they say so. The slab is Cu64, with its lowest 32 atoms held, in a cell of 0.90 nm² by 22.5 Å, with a dipole correction. Its k-mesh is 2×2 shifted for structures and 4×4 shifted for energies, which are extrapolated from a Gaussian smearing of 0.2 eV. Each energy had a search for lower electronic states. rev-vdW-DF2's also tested for a magnet, and the other methods have spin only where it found one. Free molecules and solids were relaxed in rev-vdW-DF2 too, in cells and meshes of their own, and each method has one cutoff for them and the slab. Atoms count as bonded within 1.22 times the sum of their covalent radii plus 0.1 Å, and hollows of different stacking aren't told apart. Wavenumbers are with the slab held still, so by the reduced mass the stretch of a bond to one of its atoms is too low, by up to about half where that atom is much the lighter.", "search": "The learned potential PET-MAD relaxed 40 starts, which were made by docking it at random sites. It then tried 16 changes to the lowest. Another learned potential relaxed 48 more starts. DFT relaxed 5 of the proposed structures.", "known_errors": ["Against 9 binding energies of H, O and small molecules on Ru, Rh and Ir, derived from measurements, the mean absolute error was 0.33 eV (29% of the mean size) in rev-vdW-DF2, 0.49 (43%) in r²SCAN+rVV10, 0.33 (29%) in optB88-vdW and 0.29 (25%) in RPBE. In rev-vdW-DF2, all of them were too strong. RPBE's error is mostly that of NH₃ and two alkanes, which it binds too weakly or not at all. In rev-vdW-DF2, 7 differences between them of over 0.2 eV (0.61 on average) were 25% off, and 100% had the right sign. So rev-vdW-DF2 missed our pass mark (0.2 eV and 25%, with differences under 50% off and 85% right in sign). Trends between faces are barely tested. No measured case had a halogen, a precursor or a large ligand, or was on Mo or a compound.", "A random 75 early fragments were searched again, about three times as hard and from another seed. In rev-vdW-DF2 that found a state over 0.1 eV lower (3% of a mean formation energy) in 6 of them, by at most 0.8 eV. The larger ones among them had had about 50 to 65 starts on PET-MAD, where later ones have 112."], "formation_energy_eV": {"reaction": "CH4(g) + NH3(g) → CN* + 3.5 H2(g)", "rev-vdW-DF2": 2.72, "r²SCAN+rVV10": 2.87, "optB88-vdW": 2.61, "RPBE": 3.12, "range": "0.51 eV, 18% of their mean size (0.26 eV without RPBE)", "signs": "agree"}, "in_rev-vdW-DF2": {"bonded": "C to 3 Cu", "bonds_to_the_slab_Å": {"C1–Cu(s)": [2.05, 2.06, 2.09]}, "own_bonds_Å": {"C1–N2": 1.18}, "bader_charge_e": -0.59, "bader_charges_e": {"C1": 0.47, "N2": -1.06}, "work_function_eV": {"clean": 5.02, "with_it": 5.71}, "d_band_centre_of_the_bonded_atoms_when_clean_eV": -2.44, "largest_move_of_a_slab_atom_Å": 0.07, "wavenumbers_cm-1": "78 80 179 180 280 1990", "structure_Å": "C1 0.00 0.00 1.48; N2 -0.08 0.04 2.66; Cu(s) -0.03 -1.48 0.05; Cu(s) -1.32 0.76 0.06; Cu(s) 1.26 0.76 0.05"}, "run_times": ["a search for a fragment's poses with the learned potential PET-MAD (66 atoms): 119 s on 16 vCPUs (AMD EPYC).", "relaxations with a learned potential, and not DFT (66 atoms): 6 s on one shared H100.", "rev-vdW-DF2 relaxation of a slab, 6 runs (64 to 66 atoms): 33 to 181 s each on 16 vCPUs (AMD EPYC, Intel Xeon).", "rev-vdW-DF2 single point on a slab, with a search for lower electronic states, 3 runs (64 to 66 atoms): 61 to 339 s each on 16 vCPUs (AMD EPYC, Intel Xeon).", "r²SCAN+rVV10 single point on a slab, with a search for lower electronic states, 2 runs (64 to 66 atoms): 156 to 343 s each on 16 vCPUs (AMD EPYC, Intel Xeon).", "optB88-vdW single point on a slab, with a search for lower electronic states, 2 runs (64 to 66 atoms): 51 to 94 s each on 16 vCPUs (AMD EPYC, Intel Xeon).", "RPBE single point on a slab, with a search for lower electronic states, 2 runs (64 to 66 atoms): 42 to 73 s each on 16 vCPUs (AMD EPYC, Intel Xeon).", "rev-vdW-DF2 force constants of an adsorbate by finite differences in the DFT code (66 atoms): 159 s on 16 vCPUs (AMD EPYC)."]}